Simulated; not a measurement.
{"formula": "Sr8Ag2Zn", "space_group": "Cm", "property": "magnetic ground state among collinear orders", "method": {"name": "r²SCAN", "program": "dft", "known_error": "On metals with no moment on V to Ni or in an f shell in our tests, it told rightly whether a magnet has a net moment or is an antiferromagnet in 4 of 7, gave moments to 7 of 18 that have no magnetic order, and made weak magnets' moments several times too large. Its competing phases and elements may have used any of our builds. Put on one zero, their energies agreed within 0.13 meV per atom in nine of ten, but about one magnetic run in fifty ended in another state."}, "notes": ["The moments are spins alone, and a site's is that within a sphere whose radius is about 0.4 of its atom's shortest bond.", "r²SCAN can give a metal moments that are too large, or that the real one lacks, and can choose the wrong order."], "caution": "Some of these results are doubtful; see the notes after them.", "structure": {"cell": {"a": 9.726, "b": 14.314, "c": 7.157, "beta": 108.18}, "sites": [["Sr", "2a", 0, 0, 0], ["Sr", "2a", 0.2776, 0, 0.6166], ["Sr", "4b", 0.1352, 0.2926, 0.7999], ["Sr", "4b", 0.3487, 0.3692, 0.4036], ["Sr", "4b", 0.4304, 0.1345, 0.1889], ["Ag", "4b", 0.1458, 0.1857, 0.3179], ["Zn", "2a", 0.6473, 0, 0.0278]], "relaxed_in": "r²SCAN", "starting_structure": "a calculated one from the Alexandria database"}, "values": {"magnetic_order": "ferromagnetic", "kind_of_order_is_decided_in_this_method": true, "net_moment_μB_per_formula_unit": 0.36, "magnetisation_T": 0.009, "site_moments_μB": {"Zn": 0.15}, "spin_polarisation_at_fermi_level_percent": -28, "list_of_orders": [{"order": "parallel spins", "energy_meV_per_magnetic_atom": 0}, {"order": "spins opposed in all of the Zn–Zn pairs at 8.65 Å", "energy_meV_per_magnetic_atom": 28}, {"order": "no moments", "energy_meV_per_magnetic_atom": 102}]}, "ground_state": {"method": "r²SCAN", "program": "dft", "energy_above_hull_meV_per_atom": 74}, "notes_on_the_results": {"notes": ["By their coarse meshes of k-points, the list's energies can be several meV off.", "The polarisation is averaged over about 0.1 eV, and is negative since it favours the minority spin.", "This is the lowest state found from eight collinear starts. The list's distances and energies, per Zn, are from rougher runs with fewer k-points, on the structure relaxed from parallel spins. With the two compared states relaxed and with the full k-points, the best other state lies 19.2 meV per Zn higher.", "The best other state, which lay at +28 meV per Zn in the rougher runs, has relaxed into a structure that differs from the ground state's by a strain of up to 0.6% and shifts of up to 0.10 Å. A start with parallel spins that is relaxed from there reaches no clearly lower form."]}}